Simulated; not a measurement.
{"formula": "HfTi5Fe4", "space_group": "P4/mmm", "property": "Bader charges", "method": {"name": "r²SCAN, with Bader's analysis of the density", "program": "our DFT code", "known_error": "In our tests on over 100 crystals, our DFT code's and VASP's mean charges of an element differed by 0.01 e in the median, and by about 0.3 e at most, in perchlorates, where our DFT code's match a calculation with all the electrons."}, "notes": ["Sites are numbered by element in the order of the structure's list, and are given only where an element's atoms differ by 0.05 e or more.", "A Bader charge is not an oxidation state: in a salt it's usually smaller, and in an alloy it also counts how the atoms share the space.", "Our own script averages the atoms' charges, and gives any maximum of the density on a bond between two like atoms of a non-metal or metalloid to those atoms.", "Electrons between the atoms, as in an electride, count as an atom's unless the density has a maximum there.", "The values leave out spin–orbit coupling.", "The remaining notes are on the crystal's structure and ground state.", "r²SCAN puts the magnetic metals Cr, Fe and Co too low in energy beside many of their compounds, so one that has been made can seem unstable, most of all where that element is among its competing phases."], "caution": "The crystal's structure or ground state is in some doubt; see the notes after the results.", "values": {"mean_charges_e": {"Hf": -0.33, "Ti": 1.17, "Fe": -1.37}, "charges_of_unlike_sites_e": {"Ti1": 1.31, "Ti2": 0.96, "Ti3": 1.3, "Fe1": -1.44, "Fe2": -1.31}, "mean_basin_volumes_Å3": {"Hf": 21.6, "Ti": 10.3, "Fe": 16.6}}, "structure": {"cell": {"a": 2.962, "c": 15.951}, "sites": [["Hf", "1a", 0, 0, 0], ["Ti", "1d", 0.5, 0.5, 0.5], ["Ti", "2h", 0.5, 0.5, 0.1328], ["Ti", "2h", 0.5, 0.5, 0.3162], ["Fe", "2g", 0, 0, 0.2246], ["Fe", "2g", 0, 0, 0.4083]], "relaxed_in": "r²SCAN", "starting_structure": "a calculated one from the Alexandria database"}, "ground_state": {"method": "r²SCAN", "program": "our DFT code", "energy_above_hull_meV_per_atom": 50, "magnetic_order": "none", "kind_of_order_is_decided_in_this_method": false}, "notes_on_the_results": {"notes": ["The remaining notes are on the crystal's structure and ground state.", "The magnetic order is undecided, since the lowest states are too close to rank with confidence."]}, "run_times": {"this_property": ["Our DFT code, r²SCAN single point with Bader charges (10 atoms, 676 k-points): 36 s on 4 vCPUs (AMD EPYC)."]}}